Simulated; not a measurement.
{"formula": "CaY3Fe", "space_group": "Pm-3m", "property": "magnetic ground state among collinear orders", "method": {"name": "r²SCAN", "program": "dft", "known_error": "On metals of V to Ni other than oxides and halides in our tests, it told rightly whether a magnet has a net moment or is an antiferromagnet in 82 of 96, made strong magnets' net moments 14% too large on average, and gave moments to 13 of 22 that have no magnetic order. Its competing phases and elements may have used any of our builds. Put on one zero, their energies agreed within 0.13 meV per atom in nine of ten, but about one magnetic run in fifty ended in another state."}, "notes": ["The moments are spins alone, and a site's is that within a sphere whose radius is about 0.4 of its atom's shortest bond.", "The polarisation is averaged over about 0.1 eV.", "Moments that are too large can reverse the polarisation's sign, as they do in iron.", "r²SCAN puts the magnetic metals Cr, Fe and Co too low in energy beside many of their compounds, so one that has been made can seem unstable, most of all where that element is among its competing phases.", "In our tests r²SCAN made most magnetic metals' net moments too large, a few by over half. A weak moment can be several times too large, and even a large one may not be real."], "caution": "Some of these results are doubtful; see the notes after them.", "structure": {"cell": {"a": 5.403}, "sites": [["Ca", "1a", 0, 0, 0], ["Y", "3c", 0, 0.5, 0.5], ["Fe", "1b", 0.5, 0.5, 0.5]], "relaxed_in": "r²SCAN", "starting_structure": "a calculated one from the Alexandria database"}, "values": {"magnetic_order": "ferrimagnetic", "kind_of_order_is_decided_in_this_method": true, "net_moment_μB_per_formula_unit": 0.06, "magnetisation_T": 0.005, "site_moments_μB": {"Ca": 0.05, "Y": 0.16, "Fe": -1.55}, "spin_polarisation_at_fermi_level_percent": 24, "list_of_orders": [{"order": "parallel spins on Fe", "energy_meV_per_magnetic_atom": 0}, {"order": "spins opposed in 1/6 of the Fe–Fe pairs at 5.40 Å", "energy_meV_per_magnetic_atom": 27}, {"order": "spins opposed in 1/3 of the Fe–Fe pairs at 5.40 Å", "energy_meV_per_magnetic_atom": 66}, {"order": "spins opposed in 2/3 of the Fe–Fe pairs at 5.40 Å", "energy_meV_per_magnetic_atom": 72}, {"order": "spins opposed in all of the Fe–Fe pairs at 5.40 Å", "energy_meV_per_magnetic_atom": 88}]}, "ground_state": {"method": "r²SCAN", "program": "dft", "energy_above_hull_meV_per_atom": 169}, "notes_on_the_results": {"notes": ["By their coarse meshes of k-points, the list's energies can be several meV off.", "The sites' moments are largely cancelled by an opposed spin that is spread over the other atoms and between them.", "This is the lowest state found from nine collinear starts. The list's distances and energies, per Fe, are from rougher runs with fewer k-points, on the structure relaxed from parallel spins. With the two compared states relaxed and with the full k-points, the best other state of short period whose large spins aren't parallel (spins opposed in 2/3 of the pairs at 5.40 Å) lies 59 meV per Fe higher. An order that turns over less often, as with two layers up and two down, or unevenly, as with one spin in four, lies closer to parallel spins, at +24 meV per Fe with the full k-points, but isn't counted as the best other state. The list leaves out the state without moments, which lies at +165."]}}